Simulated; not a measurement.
{"formula": "Ca13Ga14", "space_group": "C2/m", "property": "electric field gradients and quadrupole couplings", "method": {"name": "r²SCAN", "program": "dft", "known_error": "In our tests on 74 crystals, 83 quadrupole couplings of various elements lay typically 10% from the measured ones, and within 25% four times in five, though small ones can be far off."}, "notes": ["The gradients are for atoms at rest. Vzz is the tensor's principal value of largest size. A coupling is the size of eQVzz/h, for the isotope's tabulated quadrupole moment Q (Stone, IAEA, INDC(NDS)-0833, 2021). A site's number counts its element's sites in the structure's order."], "caution": "Some of these results are doubtful; see the notes after them.", "structure": {"cell": {"a": 15.115, "b": 9.53, "c": 9.479, "beta": 108.72}, "sites": [["Ca", "2a", 0, 0, 0], ["Ca", "4i", 0.193, 0, 0.5836], ["Ca", "4i", 0.4949, 0, 0.2943], ["Ca", "8j", 0.1407, 0.2193, 0.2752], ["Ca", "8j", 0.1466, 0.204, 0.8659], ["Ga", "4g", 0, 0.3483, 0], ["Ga", "4h", 0, 0.2221, 0.5], ["Ga", "4i", 0.0015, 0, 0.667], ["Ga", "4i", 0.2563, 0, 0.1499], ["Ga", "4i", 0.3404, 0, 0.9263], ["Ga", "8j", 0.1572, 0.3656, 0.5812]], "relaxed_in": "r²SCAN", "starting_structure": "a guess, made by putting other elements into another crystal's structure, and relaxing or resizing it with learned potentials"}, "values": {"sites": {"Ca1": {"Vzz_1e21_V_per_m2": -1.67, "asymmetry": 0.43, "isotope": "43Ca", "quadrupole_coupling_size_MHz": 1.65, "highest_NQR_line_MHz": 0.347}, "Ca2": {"Vzz_1e21_V_per_m2": 2.06, "asymmetry": 0.79, "isotope": "43Ca", "quadrupole_coupling_size_MHz": 2.04, "highest_NQR_line_MHz": 0.407}, "Ca3": {"Vzz_1e21_V_per_m2": -1.18, "asymmetry": 0.39, "isotope": "43Ca", "quadrupole_coupling_size_MHz": 1.16, "highest_NQR_line_MHz": 0.245}, "Ca4": {"Vzz_1e21_V_per_m2": 1.58, "asymmetry": 0.94, "isotope": "43Ca", "quadrupole_coupling_size_MHz": 1.56, "highest_NQR_line_MHz": 0.303}, "Ca5": {"Vzz_1e21_V_per_m2": -1.22, "asymmetry": 0.93, "isotope": "43Ca", "quadrupole_coupling_size_MHz": 1.21, "highest_NQR_line_MHz": 0.235}, "Ga1": {"Vzz_1e21_V_per_m2": -6.49, "asymmetry": 0.31, "Vzz_axis": "along c", "isotope": "69Ga", "quadrupole_coupling_size_MHz": 26.8, "highest_NQR_line_MHz": 13.6}, "Ga2": {"Vzz_1e21_V_per_m2": 4.93, "asymmetry": 0.11, "Vzz_axis": "at 34° to its shortest bond (to Ga)", "isotope": "69Ga", "quadrupole_coupling_size_MHz": 20.4, "highest_NQR_line_MHz": 10.2}, "Ga3": {"Vzz_1e21_V_per_m2": -8.96, "asymmetry": 0.16, "Vzz_axis": "at 87° to its shortest bond (to Ga)", "isotope": "69Ga", "quadrupole_coupling_size_MHz": 37.0, "highest_NQR_line_MHz": 18.6}, "Ga4": {"Vzz_1e21_V_per_m2": 4.69, "asymmetry": 0.33, "Vzz_axis": "at 37° to its shortest bond (to Ga)", "isotope": "69Ga", "quadrupole_coupling_size_MHz": 19.4, "highest_NQR_line_MHz": 9.87}, "Ga5": {"Vzz_1e21_V_per_m2": 2.66, "asymmetry": 0.6, "Vzz_axis": "towards a neighbouring Ga", "isotope": "69Ga", "quadrupole_coupling_size_MHz": 11.0, "highest_NQR_line_MHz": 5.82}, "Ga6": {"Vzz_1e21_V_per_m2": -3.53, "asymmetry": 0.43, "Vzz_axis": "at 33° to its shortest bond (to Ga)", "isotope": "69Ga", "quadrupole_coupling_size_MHz": 14.6, "highest_NQR_line_MHz": 7.52}}}, "ground_state": {"method": "r²SCAN", "program": "dft", "energy_above_hull_meV_per_atom": 22, "magnetic_order": "none"}, "notes_on_the_results": {"notes": ["By Löwdin's projections, Ga1's p orbital along the axis of Vzz holds 1.03 electrons, and the two across it 0.77 each on average; Ga2's p orbital along the axis of Vzz holds 0.72 electrons, and the two across it 0.82 each on average; Ga3's p orbital along the axis of Vzz holds 1.09 electrons, and the two across it 0.75 each on average. These counts move charge from anions to cations, so they compare only between sites with like neighbours, and to about 0.03 electron. In our tests such counts followed large changes of a gradient, but not always those of about 10%.", "At Ca1, Ca2, Ca3, Ca4 and Ca5, a coarser mesh of k-points may change the gradient by up to a quarter, or by 0.04 × 10²¹ V/m² where it is small.", "Where the asymmetry is near 1, Vzz's sign and axis say little."]}, "run_times": {"this_property": ["r²SCAN single point with electric field gradients, 2 runs (27 atoms): 28 s (72 k-points) and 41 s (180 k-points) on 16 vCPUs (Intel Xeon).", "r²SCAN single point (27 atoms, 144 k-points): 28 s on 16 vCPUs (AMD EPYC).", "Together these used 26 vCPU-minutes."]}}